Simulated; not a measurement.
{"series": "TiI4* → TiI3* + I* on Al₃Ti(110)", "what_changes": "the layer that covers the face", "about": "These values are gathered from the members' own records, and the series may have further members that aren't given here. A pair of members is compared in the methods that have both. The methods disagree on it if two put it in opposite orders, each by more than any stated margin, and it's otherwise too close to tell if one is within that margin. Signs are counted likewise. A percentage is null where the mean size is within the margin. Agreement between methods doesn't show that they're right.", "quantities": [{"quantity": "the top above the free molecule, in eV", "methods_and_checks": ["Plane-wave PAW DFT. rev-vdW-DF2 made the structures and vibrations, from starts that learned potentials proposed, and r²SCAN+rVV10, optB88-vdW and RPBE are single points on those structures. optB88-vdW is close kin to rev-vdW-DF2, so their agreement shows little. RPBE has no dispersion, so it binds large fragments too weakly, to the slab and to each other. A star marks what is adsorbed. Energies are electronic, with no zero-point energy unless they say so. PET-MAD ran with D3 dispersion. A covered cell keeps its whole layer, and no barrier to getting through that is counted. Against 15 barriers of small molecules on Ru, Rh, Ir and NiAl, derived from measurements (three are those of functionals that match molecular beams, one of them RPBE), the mean absolute error was 0.41 eV (46% of the mean size) in rev-vdW-DF2, 0.50 (55%) in r²SCAN+rVV10, 0.35 (39%) in optB88-vdW and 0.16 (18%) in RPBE. On average rev-vdW-DF2 put the 7 from the gas 0.56 eV (77%) too low, the 5 splittings on the surface 0.29 eV (31%) too low and the 3 recombinations 0.28 eV (22%) too high. In rev-vdW-DF2, 29 differences between them of over 0.2 eV (0.87 on average) were 58% off, and 86% had the right sign. So rev-vdW-DF2 missed our pass mark (0.2 eV and 25%, with differences under 50% off and 85% right in sign). RPBE met it. Trends between faces are barely tested. No measured case had a halogen, a precursor or a large ligand, or was on Mo or a silicide. That check is of clean faces. Among spectators only two values were checked, water's binding among O on Ru and CO's barrier to burning among O on Rh (with 0.44 of a layer, against the measured 0.5), and the mean absolute error was 0.18 eV (20% of the mean size) in rev-vdW-DF2, 0.33 (37%) in r²SCAN+rVV10, 0.18 (21%) in optB88-vdW and 0.27 (30%) in RPBE. These are too few for a pass."], "members": [{"member": "none", "rev-vdW-DF2": -2.35, "r²SCAN+rVV10": -2.63, "optB88-vdW": -2.33, "RPBE": -1.0}, {"member": "CH3CH(CH2)CH3*, 5 in the cell, or 3.6 a nm² (CH3CH(CH2)CH3 is isobutyl, C4H9)", "note": "Its own record lists doubts.", "rev-vdW-DF2": 0.19, "r²SCAN+rVV10": -0.12, "optB88-vdW": -0.09, "RPBE": 1.66}, {"member": "C2H5*, 8 in the cell, or 5.7 a nm²", "note": "Its own record lists doubts. ", "rev-vdW-DF2": 0.55, "r²SCAN+rVV10": 0.25, "optB88-vdW": 0.36, "RPBE": 2.26}, {"member": "CH3*, 10 in the cell, or 7.1 a nm²", "note": "Its own record lists doubts. ", "r²SCAN+rVV10": 1.48, "optB88-vdW": 1.79, "RPBE": 4.61}, {"member": "Al*, 24 in the cell, or 17.1 a nm²", "note": "Its own record lists doubts.", "rev-vdW-DF2": -1.74, "r²SCAN+rVV10": -1.83, "optB88-vdW": -1.74, "RPBE": -0.19}, {"member": "H*, 24 in the cell, or 17.1 a nm²", "note": "Its own record lists doubts.", "rev-vdW-DF2": -1.32, "r²SCAN+rVV10": -1.41, "optB88-vdW": -1.48, "RPBE": 0.05}, {"member": "Ti*, 25 in the cell, or 17.9 a nm²", "note": "Its own record lists doubts.", "rev-vdW-DF2": -7.07, "r²SCAN+rVV10": -7.67, "optB88-vdW": -7.01, "RPBE": -4.99}]}]}